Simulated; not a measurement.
{"formula": "ZrP2O6F2", "space_group": "P-3m1", "property": "relaxed structure and formation energy", "method": {"name": "r²SCAN+rVV10", "program": "dft", "known_error": "On layered crystals in our tests, it missed measured formation enthalpies by 0.08 eV per atom and volumes by 1.9% on average. Its competing phases and elements may have used any of our builds. Put on one zero, their energies agreed within 0.13 meV per atom in nine of ten, but about one magnetic run in fifty ended in another state."}, "notes": ["The hull is built from a list of measured and predicted phases of these elements, in the same method. Most of those were relaxed by a learned potential and then loosely by DFT, which in a few left the potential's cell as it was.", "In our tests the cohesive energies of 22 transition metals missed by 0.4 eV per atom on average, and a compound carries its elements' errors in proportion.", "The gap in r²SCAN+rVV10 is typically 20 to 30% too narrow, by our tests."], "caution": "Some of these results are doubtful; see the notes after them.", "structure": {"cell": {"a": 5.464, "c": 5.695}, "sites": [["Zr", "1a", 0, 0, 0], ["P", "2d", "1/3", "2/3", 0.2771], ["O", "6i", 0.1796, 0.8204, 0.2067], ["F", "2d", "1/3", "2/3", 0.549]], "relaxed_in": "r²SCAN+rVV10", "before_relaxation": {"source": "a calculated one, made by putting other elements into a structure from the Materials Project or the Crystallography Open Database and relaxing it with the learned potential PET-OMat", "space_group": "P-3m1", "cell": {"a": 5.49, "c": 6.846}, "sites": [["Zr", "1a", 0, 0, 0], ["P", "2d", "1/3", "2/3", 0.2344], ["O", "6i", 0.1793, 0.8207, 0.1741], ["F", "2d", "1/3", "2/3", 0.4633]]}}, "values": {"formation_energy_eV_per_atom": -2.984, "energy_above_hull_meV_per_atom": 0, "cohesive_energy_eV_per_atom": 5.89, "band_gap_eV": 4.8, "gap_is_direct": true, "least_direct_gap_eV": 4.8, "density_g_per_cm3": 3.24, "volume_Å3_per_atom": 13.39, "magnetic_order": "none", "dimensions_of_bonding": 2, "is_polar": false, "nearest_neighbours_Å": {"P–O": 1.51, "P–F": 1.55, "Zr–O": 2.07}, "neighbours": {"Zr": "6 O at 2.07 Å [ZrO₆ octahedron]", "P": "3 O at 1.51 Å and 1 F at 1.55 Å", "O": "1 P at 1.51 Å and 1 Zr at 2.07 Å (P–O–Zr 161°)", "F": "1 P at 1.55 Å"}, "lowest_mixture_of_other_formulas": [{"formula": "ZrP2O7", "space_group": "P2_1/c", "share_of_atoms": 0.727, "formation_energy_eV_per_atom": -2.881, "structure_is_by_analogy": true}, {"formula": "POF3", "space_group": "P-3m1", "share_of_atoms": 0.182, "formation_energy_eV_per_atom": -2.673, "structure_is_from": "Alexandria"}, {"formula": "ZrF4", "space_group": "P2_1/c", "share_of_atoms": 0.091, "formation_energy_eV_per_atom": -4.088, "structure_is_from": "the Materials Project"}], "energy_above_that_mixture_meV_per_atom": -30}, "notes_on_the_results": {"notes": ["DFT reaches this structure both by itself and after a learned potential has taken the relaxation's first steps. No distortion of lower symmetry was looked for, except any that an order of spins or orbitals brings, so the crystal may be unstable against one.", "The crystal's relaxation moved far from the starting structure.", "Through its 6 O, Zr shares corners with 6 P. Through its 3 O and 1 F, P shares corners with 3 Zr.", "The strongest bonds, judged by their lengths, form layers, and the shortest contact between those is O–F at 3.07 Å.", "The formation energy is relative to ω-Zr (lower in r²SCAN+rVV10 than its usual form), black P (measured enthalpies usually start from red P or else from white P, which lies higher), O₂ molecules and F₂ molecules.", "No other structure of this formula was found to lie lower.", "No moments survive from a start with parallel spins.", "The band gap is direct, at Γ."]}, "run_times": {"relaxation_and_ground_state": ["r²SCAN+rVV10 single point, 2 runs (11 atoms, 72 k-points, spin-polarised): 7 to 10 s each on 4 vCPUs (Intel Xeon Platinum 8488C).", "r²SCAN+rVV10 relaxation, 5 runs (11 atoms): from 5 s (4×4×4 k-mesh, 2 steps) to 11 s (36 k-points, 9 steps) on 4 vCPUs (Intel Xeon), summing to 40 s.", "r²SCAN+rVV10 single point with band energies, 2 runs (11 atoms, 72 k-points): 4 s (bands at 3 k-points) and 8 s (bands at 74 k-points) on 4 vCPUs (AMD EPYC).", "Together these used 4.6 vCPU-minutes."]}}